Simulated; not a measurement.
{"formula": "Cu3V2O8", "space_group": "P-1", "property": "orbital make-up of the electronic states", "method": {"name": "r²SCAN, with Löwdin's projections of the states", "program": "our DFT code", "known_error": "In our tests on 61 crystals, our DFT code and VASP agreed within 0.05 eV on a centre and 1 point on a share nine times in ten, but another choice of orbitals often changes a share by 10 to 60% of itself, and typically moves a centre by 0.1 eV, or by 0.3 for an early metal's d and 0.7 for a metal's p."}, "notes": ["Our DFT code projects the states on free atoms' orbitals, made orthogonal by Löwdin's method, and our own script averages over energy, so counts and shares are approximate.", "A shell's centre is the mean energy of the middle 80% of its filled states, over all its element's atoms, and its marks are the means around their 10% and 90% points. Its count includes its share of the bonds, so a formally empty shell has one too.", "What a shell has below the lowest energy that is counted, as in the 2s bands of N, O and F, is left out, so its count can be short.", "Energies are from the valence-band top, and states are counted down to −12 eV. A shell may have gaps between its marks, so its centre is a mean and needn't be a level. Weight in a distant band can pull a mark far out, and the centre too.", "The shares of the highest filled and the lowest empty state are means over any states that are degenerate with them. Those within 0.3 eV can differ, since a flatter band nearby can outweigh that state.", "The rest of the states lies in shells that aren't named, such as most elements' outer s, or in no orbital, as between the atoms. Most metals' empty p shells aren't projected on, so their neighbours' counts and shares take in part of that weight.", "The remaining notes are on the crystal's structure and ground state.", "r²SCAN can choose the wrong magnetic order, or give one to a crystal that really has none."], "caution": "The crystal's structure or ground state is in some doubt; see the notes after the results.", "values": {"filled_shells": {"Cu 3d": {"electrons_per_atom": 9.2, "centre_eV": -2.23, "lower_mark_eV": -5.0, "upper_mark_eV": -0.8}, "V 3d": {"electrons_per_atom": 3.0, "centre_eV": -4.03, "lower_mark_eV": -5.8, "upper_mark_eV": -1.5}, "O 2p": {"electrons_per_atom": 4.9, "centre_eV": -3.49, "lower_mark_eV": -5.7, "upper_mark_eV": -1.0}}, "shares_within_0.3_eV_of_the_valence_band_top_percent": {"O 2p": 53, "Cu 3d": 37, "V 3d": 6, "the rest": 3}, "shares_within_0.3_eV_of_the_conduction_band_bottom_percent": {"Cu 3d": 56, "O 2p": 25, "V 3d": 13, "the rest": 6}, "shares_of_the_highest_filled_state_percent": {"O 2p": 56, "Cu 3d": 36, "V 3d": 6, "the rest": 3}, "shares_of_the_lowest_empty_state_percent": {"Cu 3d": 57, "O 2p": 20, "V 3d": 16, "the rest": 6}}, "structure": {"cell": {"a": 5.078, "b": 5.416, "c": 6.501, "alpha": 69.47, "beta": 87.89, "gamma": 68.83}, "sites": [["Cu", "1a", 0, 0, 0], ["Cu", "2i", 0.2638, 0.1873, 0.3289], ["V", "2i", 0.3667, 0.3421, 0.7853], ["O", "2i", 0.1373, 0.6696, 0.6519], ["O", "2i", 0.2282, 0.1975, 0.0325], ["O", "2i", 0.3105, 0.6444, 0.167], ["O", "2i", 0.3796, 0.1396, 0.6221]], "relaxed_in": "r²SCAN", "starting_structure": "a measured one from the Crystallography Open Database"}, "ground_state": {"method": "r²SCAN", "program": "our DFT code", "energy_above_hull_meV_per_atom": 7, "magnetic_order": "antiferromagnetic"}, "notes_on_the_results": {"notes": ["The remaining notes are on the crystal's structure and ground state.", "Another structure of this formula, a measured one (COD 9015127) in space group P2_1/c, lies 5 meV per atom below the crystal.", "Without a U, the gap in r²SCAN of a compound with moments on an open d shell can be several times too narrow."]}, "run_times": {"this_property": ["Our DFT code, r²SCAN single point with density of states (26 atoms, 60 k-points, 594-point k-mesh for the density of states, spin-polarised): 2.0 min on 16 vCPUs (AMD EPYC)."]}}